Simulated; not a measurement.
{"formula": "MgHfO3", "space_group": "R3c", "property": "a calculation that gave no result", "of": {"calculation": "a search for hops in a learned potential", "settings": {"ion": "O", "by": "interstitial"}}, "method": {"name": "a search for hops in a learned potential, for the crystal as relaxed in r²SCAN", "program": "UPET 0.3.1, and the DFT code"}, "notes": ["The remaining notes are on the crystal's structure and ground state.", "The gap in r²SCAN is typically 20 to 30% too narrow, by our tests."], "structure": {"cell": {"a": 5.262, "c": 14.206}, "sites": [["Mg", "6a", 0, 0, 0], ["Hf", "6a", 0, 0, 0.2106], ["O", "18b", 0.0345, 0.3618, 0.2739]], "relaxed_in": "r²SCAN", "starting_structure": "a calculated one, made by putting other elements into a structure from the Materials Project or the Crystallography Open Database and relaxing it with the learned potential PET-OMat"}, "ground_state": {"method": "r²SCAN", "program": "dft", "energy_above_hull_meV_per_atom": 32, "magnetic_order": "none"}, "notes_on_the_results": {"notes": ["No barrier is given for interstitial O, since the search in the learned potential failed to reach the saddle of a hop that may decide the barrier, and a second search, in PET-OMat, gave no sound path either. So DFT had no sound path to calculate. The search ran in the learned potential PET-MAD, in a supercell of 80 atoms that repeats every 10.5 Å, with the crystal's lattice held. The interstitial and its saddles were then relaxed again in a cell of 320 atoms (15.4 Å), whose energies are given. The potential has no notion of charge. The interstitial can rest in several forms. Form A is at (0.06, 0.61, 0.48), with 2 Hf at 2.10 to 2.15 Å and 1 O at 1.49 Å. Form B, which is 0.25 eV higher, is at (0.10, 0.50, 0.58), with 1 Mg at 1.91 Å, 1 Hf at 2.10 Å and 1 O at 1.46 Å. Energies are counted from the interstitial's lowest form. The interstitial's lowest hops are one from form A to form B, in which 2 atoms move together, by 1.00 and 0.82 Å, with its saddle at 0.33 eV; one from form A to form B, in which 2 atoms move together, by 3.02 and 0.82 Å, at 0.61 eV; one from form B to form B, in which 2 atoms move, but not in step, by 2.27 and 1.00 Å, at 0.61 eV in the smaller cell; one from form A to form B, in which 2 atoms move together, by 3.43 and 1.00 Å, at 0.65 eV (0.88 in the smaller cell); one from form B to form B, in which 2 atoms move, but not in step, by 2.38 and 2.27 Å, at 0.67 eV (0.88 in the smaller cell). A saddle that is given only for the smaller cell couldn't be followed into the larger. Of 37 candidate hops, 13 were followed to a saddle. The search dropped 3 of the 37 beforehand, for lying over about 5 eV halfway or for sliding to another resting place. As the potential relaxes them, without DFT, the hops that it followed to a saddle cross the crystal along ⟨−1 1 1⟩ at 0.61 eV, which is at best an upper limit. That figure doesn't count as a value. Halfway along, and roughly relaxed by the potential in the smaller cell, 2 hops whose saddles weren't reached lie at 0.02 eV (though its saddle is probably over 0.25) and 0.30 eV. The search broke down there, so that is no result. Their bands had their highest images at 0.72 eV and 0.67 eV when given up, which is no result either. The search was then repeated with PET-OMat as the potential. As the potential relaxes them, without DFT, the hops that it followed to a saddle cross the crystal along ⟨2 −2 1⟩ at 0.38 eV, which fails a check and may be far off. That figure doesn't count as a value. Every barrier, place, length and energy here, but the perfect crystal's, comes from structures that the learned potential relaxed and DFT didn't. Fixed settings of the search for hops, unless a run says otherwise: BFGS relaxes the defect's forms to 0.015 eV/Å or for 150 steps, whichever comes first. Each hop is first relaxed halfway along, in up to 5 of the roomiest ways past the atoms in between. Only hops that may bear on a barrier, and a few more, get a band, by one of those ways. Another way gets one only if its middle lies below that band's top, so a lower way can be missed. A band starts with 5 to 9 images between its ends, and has springs of 1 eV/Å² and the improved tangent. FIRE moves it to 0.3 eV/Å or for 25 steps, and then, with its top image climbing and looser limits for the others, to 0.04 eV/Å or for 80 steps. A band that passes a resting place is split there. A top image that hasn't settled is then moved on its own, by BFGS. A hop is given up if its ends relax to other places, if over 0.12 eV/Å is left on its top image, or if an atom jumps over 2.2 Å between images. In a larger cell BFGS relaxes each form and saddle to 0.01 eV/Å or for 110 steps, with a saddle kept from moving along its unstable mode, or along its band if none is found. It counts as lost there if its fastest atom's distance to one of its 4 nearest neighbours changes by over 0.3 Å. Any band still running 120 minutes into the search is stopped, and so is any relaxation at 180 minutes. Fixed settings of the denser bands in PET-MAD: up to 12 hops that still have no saddle, and may decide the easiest path or the barrier that was asked for, get such bands from two starts, and keep the lower. Those have 7 to 35 images between their ends, whatever number the run has set, and springs of 5 eV/Å². FIRE moves them whole for up to 250 steps, and only then do their top images climb, by BFGS. They are given up 220 minutes into the search, and in this potential the search's other two limits on time are 180 minutes longer than usual. Within one search, any second potential only recalculates the energies, with no atom moved, and its figures aren't given here."]}, "run_times": {"this_calculation": ["The learned potential PET-MAD, relaxations and nudged elastic bands for an interstitial's hops, then single points of the smaller cell in PET-OMat (81 atoms, at least 13 paths, minima and saddles relaxed again with 321 atoms): 4.5 h on 16 vCPUs (AMD EPYC).", "The learned potential PET-OMat, relaxations and nudged elastic bands for an interstitial's hops, then single points of the smaller cell in PET-MAD (81 atoms, at least 27 paths, minima and saddles relaxed again with 321 atoms): 2.9 h on 16 vCPUs (AMD EPYC).", "Together these used 118 vCPU-hours."]}}